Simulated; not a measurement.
{"formula": "Ti4WPd3", "space_group": "P4/mmm", "property": "magnetocrystalline anisotropy and orbital moments", "method": {"name": "r²SCAN with spin–orbit coupling, in the projected form, by second variation, summed by tetrahedra", "program": "dft", "known_error": "On 20 ferromagnetic metals in our tests, given their measured structures and orders, it had the measured easy direction for 16 and the anisotropy constant within a factor of two for 10, but another order can reverse its sign. r²SCAN has no unique form for spins that can tilt. On 60 random magnets with small cells, in the DFT code but with smearing, older PAW data and coarser k-meshes, the spin–orbit part in its multicollinear form, which we trust less, differed from the projected form's by a median of 21%, and had the other sign for 6. In the projected form, second variation came within 10% of self-consistent runs for 56 of the 58 of those that had both."}, "notes": ["With so heavy an element, second variation can be a third off a self-consistent result.", "The anisotropy is for 0 K, and includes the dipolar energy. We haven't tested the orbital moments against measurements.", "The remaining notes are on the crystal's structure and ground state.", "r²SCAN can give a metal moments that are too large, or that the real one lacks, and can choose the wrong order."], "structure": {"cell": {"a": 3.088, "c": 13.266}, "sites": [["Ti", "2g", 0, 0, 0.1174], ["Ti", "2g", 0, 0, 0.3722], ["W", "1c", 0.5, 0.5, 0], ["Pd", "1d", 0.5, 0.5, 0.5], ["Pd", "2h", 0.5, 0.5, 0.2424]], "relaxed_in": "r²SCAN", "starting_structure": "a calculated one from the Alexandria database"}, "values": {"anisotropy_constant_MJ_per_m3": -0.091, "anisotropy_energy_meV_per_magnetic_atom": -0.036, "easy_plane_at_right_angles_to": "c", "direction_is_clear_of_the_k_point_error": false, "orbital_moments_μB": {"spins along c": {"Ti2": -0.001}, "spins along a": {"Ti2": 0.008}}}, "ground_state": {"method": "r²SCAN", "program": "dft", "energy_above_hull_meV_per_atom": 53, "magnetic_order": "antiferromagnetic"}, "notes_on_the_results": {"notes": ["In the calculated order, spins are parallel out to 3.09 Å, and opposed in all of the Ti2–Ti2 pairs at 3.39 Å and in none at 4.37 Å. An element's sites are numbered as they come in the structure. The real crystal's pattern can be another.", "Spin–orbit coupling is added to the collinear state by second variation. In r²SCAN the spin moments within atomic spheres are Ti2 ±0.69, Pd2 ±0.04 μB.", "The spins come out lying in the plane at right angles to c. Along c they cost 0.0361 meV per magnetic atom more, so K = −0.091 MJ/m³, to within about 0.055 from the k-points and how they are summed. K is too near its error, so which direction is easier isn't settled.", "In meV per magnetic atom, the energy along a less that along c is made of −0.0208 from spin–orbit coupling in second variation with smearing, −0.0050 from removing the smearing and −0.0102 from the dipolar fields between the atoms (without a sample's shape). Half the change in each element's spin–orbit energy is Ti +0.0023, W −0.0131, Pd −0.0083. That splits what two elements cause together equally between them, and would add up to the first part if second order were exact.", "Orbital moments are means over a site's atoms, projected on orthogonalised (Löwdin) atomic orbitals, in second variation, and positive where parallel to the atom's spin.", "The dipolar part is summed over the spin density of the run without spin–orbit coupling. It leaves out each atom's field on itself, taking an atom to be all the points that lie nearest to it. With touching spheres as the atoms, it would be −0.0108 meV per magnetic atom, in place of −0.0102.", "In its projected form, r²SCAN sees the spin density only along the direction that is being tested, so a tilt of the spins away from that direction has no exchange field.", "The finest k-mesh has 7,776 points. The directions' energies are summed on it by tetrahedra, which have no smearing but converge more slowly with the k-mesh. The density, the spin and orbital moments and the elements' shares have a Gaussian smearing of 0.1 eV. The PAW data and the cutoff, of 429 eV, are the defaults of the DFT code."]}, "run_times": {"this_property": ["r²SCAN single point (8 atoms, 288 k-points, spin-polarised): 42 s on 4 vCPUs (Intel Xeon).", "NumPy and SciPy, dipolar sum over the spin density: 6 s on 4 vCPUs (Intel Xeon).", "r²SCAN single point with force-theorem magnetic anisotropy, continued from the converged state, 2 runs (8 atoms, 288 k-points, spin-polarised): 5.0 min (2,304-point k-mesh for the non-self-consistent bands) and 10 min (7,776-point k-mesh for the non-self-consistent bands) on 4 vCPUs (Intel Xeon).", "Together these used 65 vCPU-minutes."]}}